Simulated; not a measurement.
{"formula": "Mg3V2Al18", "space_group": "Fd-3m", "property": "optical response and colour of a metal", "method": {"name": "r²SCAN", "program": "dft", "known_error": "In our tests on 21 metals, its reflectance near 633 nm missed the measured one by 4 percentage points in the median, but by 19 to 28 in copper, TiN and AuAl₂, and in an earlier test by 38 in VN."}, "notes": ["The spectrum is that of independent particles, without local fields or spin–orbit coupling. The free electrons' damping isn't calculated, but taken as 0.1 eV. The transitions between bands are smeared by 0.1 eV, and their lifetimes, which would smooth peaks and dips, are left out.", "A reflectance is a flat surface's at normal incidence, and the colour is that of its mirror reflection in daylight. They and ε are means over polarisations. The film is free-standing and has that mean ε, and the sunlight is AM1.5G. The sphere is far smaller than the wavelength, and a value for a range is a mean over photon energy. The dip is the lowest clear local minimum from 390 to 750 nm, and its place is only rough.", "The lowest plasmon is taken as the first energy at which ε₁ rises through zero with an ε₂ under 2, or under 5 if that zero is sharp. The strongest peak of energy loss can lie far higher. Over 8 eV ε₁ often grazes zero, so the plasmon can be many eV wide, and another zero could have counted. Its energy hasn't been tested against measurement."], "values": {"unscreened_plasma_energy_of_free_electrons_eV": 2.48, "lowest_plasmon_eV": 16.15, "interband_onset_eV": null, "reflectance_percent": {"450 nm": 70, "550 nm": 67, "633 nm": 66, "650 nm": 67}, "permittivity_at_633_nm": {"ε1": -6.4, "ε2": 37}, "dip_in_reflectance": {"wavelength_nm": 600, "reflectance_percent": 65}, "interband_ε2": {"0.5 eV": 82, "0.75 eV": 70, "1 eV": 77, "1.25 eV": 69, "1.5 eV": 55, "2 eV": 36, "3 eV": 27, "5 eV": 6.0}, "plasmonic_quality_−ε1/ε2_at_633_nm": 0.17, "colour_CIELAB": {"L*": 86, "a*": -1, "b*": -2, "C*": 3}, "sunlight_absorbed_by_an_opaque_piece_percent": 30, "daylight_through_a_10_nm_film_percent": 9, "absorption_of_a_small_sphere_in_water_um2_per_um3": {"400 to 700 nm": 7.3, "700 to 1350 nm": 2.4}, "mean_interband_ε2_from_800_to_2500_nm": 70}, "structure": {"origin_choice": 2, "cell": {"a": 14.478}, "sites": [["Mg", "8a", 0.125, 0.125, 0.125], ["Mg", "16c", 0, 0, 0], ["V", "16d", 0.5, 0.5, 0.5], ["Al", "48f", 0.4856, 0.125, 0.125], ["Al", "96g", 0.0584, 0.0584, 0.3257]], "relaxed_in": "r²SCAN", "starting_structure": "a calculated one from the Materials Project"}, "ground_state": {"method": "r²SCAN", "program": "dft", "energy_above_hull_meV_per_atom": 0, "magnetic_order": "none"}, "notes_on_the_results": {"notes": ["The mean ε₁ first rises through zero at 0.50 eV, but with an ε₂ of 87 that is too damped to count as a plasmon. The lowest zero that is sharp, or has little loss, is the plasmon at 16.15 eV.", "The mean ε₂ of the transitions between bands is already over 1 at 0.3 eV, the lowest energy that is looked at, so no onset is given. A clear window, in which it stays under 1 just above the plasmon, is looked for only where the plasmon lies under 5 eV.", "The absorption of a small sphere of it in water has no strong, clear peak between 0.5 and 5 eV, but rises to 43 μm² per μm³ by 5 eV. The sphere's plasmon needs ε₁ near −3.5 and a small ε₂."]}, "run_times": {"this_property": ["r²SCAN single point with independent-particle optics (46 atoms, 5×5×5 k-mesh, 244 empty bands): 26 min on 16 vCPUs (AMD EPYC)."]}}